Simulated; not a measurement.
{"material": "amorphous Mo₆₄Si₂₀Au₁₆", "family": "amorphous metals", "design": {"base": "Mo", "second": "Au", "second_percent": 16, "third": "Si", "third_percent": 20, "fourth": null, "fourth_percent": 0}, "nominal_atomic_percent": {"Au": 16.0, "Mo": 64.0, "Si": 20.0}, "method": "One cell of this glass, which learned potentials quenched from the melt and DFT then relaxed. One cell's values scatter about the glass's. So fast a quench leaves more disorder than a real glass has, and the composition may really crystallise or unmix. VASP then calculated the cells in r²SCAN at one k-point, without spin. A cell counts as relaxed if no force is over 0.15 eV/Å. For the moduli, our DFT code relaxed the atoms of this cell further, to a tolerance of 0.01 eV/Å, in r²SCAN at one k-point, at VASP's volume and with spin treated as in VASP. No atom moved by more than 0.02 Å. Our DFT code then relaxed the atoms again under each of six strains, at ±1%. A cell gives no moduli if an atom then moves by over 0.15 Å. One k-point is coarse for a metal, so a finer mesh could move the moduli either way. The moduli are Voigt's averages, an upper bound. Neighbours are counted within the mean of their solid-angle shells, and their means are over the atoms. The mean bond length averages each kind of bond's median. The formation energy is from the elements' crystals and molecules, whose runs had their own cutoff and k-meshes, with no correction.", "check_against_measurements": {"summary": "Against measurements on amorphous metals, this method's mean error, and its root-mean-square error in a change, were: density 3% high and 9% (31 cases); Young's modulus 9% low and 17% (58 cases, and 2 with no value). Over amorphous materials of all sorts, they were 1% high and 2% for 50 bond lengths, and 1% high and 13% for 53 coordination numbers. No formation energy or thermal conductivity was compared. Magnetisations were compared almost only for alloys rich in Fe, Co and Ni. The spins start parallel, so a dilute alloy can keep a moment here and really be no ferromagnet, as Co₄₅Y₅₅ did, with 0.12 T. Moduli for which DFT relaxed the atoms under strain, as here, weren't compared with measurements. In those that were, a learned potential proposed how the atoms shift, which relaxes them less fully, and so gives stiffer values. So this record's method is probably further below measured moduli, on average, than that comparison shows.", "properties": {"density": {"bar": "missed, with an error in a change of 9%, against a bar of 5.5% and 80% for predicting no change", "least_change_taken_as_resolved": "10%"}, "Young's modulus": {"bar": "unchecked", "least_change_taken_as_resolved": "22%"}}}, "atoms_in_the_cell": {"Au": 16, "Mo": 64, "Si": 20}, "density_g_per_cm3": 10.361, "youngs_modulus_gpa": 137.88, "mean_coordination": 12.14, "mean_bond_length_angstrom": 2.81, "formation_energy_ev_per_atom": 0.088, "bulk_modulus_gpa": 201.979, "shear_modulus_gpa": 49.732, "failures": [], "structure_from_the_learned_potential": {"cubic_cell_side_angstrom": 11.652, "positions_angstrom": {"Au": [[1.134, 6.044, 5.194], [3.734, 9.501, 0.422], [11.386, 3.589, 5.435], [3.572, 9.005, 9.215], [2.189, 7.638, 2.296], [4.957, 8.64, 6.629], [0.38, 6.363, 0.644], [9.674, 7.914, 0.535], [8.092, 2.594, 9.428], [10.071, 9.916, 3.976], [7.461, 4.213, 0.007], [8.01, 4.974, 3.002], [2.801, 7.061, 11.172], [11.209, 7.488, 3.053], [7.626, 9.136, 2.645], [0.534, 9.705, 1.618]], "Mo": [[0.611, 10.502, 10.293], [7.146, 6.9, 1.151], [0.31, 3.699, 1.001], [4.988, 0.376, 3.756], [3.073, 2.23, 8.44], [4.716, 11.255, 8.212], [10.822, 6.902, 9.833], [7.877, 6.985, 10.125], [4.076, 1.266, 6.278], [5.614, 10.819, 10.674], [10.921, 3.371, 10.232], [3.62, 5.791, 3.859], [8.923, 2.723, 4.354], [6.868, 6.408, 7.209], [5.973, 4.523, 4.87], [5.274, 5.85, 11.457], [4.519, 0.7, 0.95], [11.612, 1.07, 0.641], [5.263, 1.855, 9.984], [6.985, 8.998, 8.528], [0.73, 1.325, 9.449], [1.975, 8.17, 6.721], [9.124, 5.582, 5.829], [2.932, 4.91, 1.309], [3.079, 3.783, 5.724], [10.772, 4.758, 3.001], [9.289, 0.425, 2.043], [4.871, 3.217, 0.61], [6.402, 2.098, 5.226], [1.965, 10.935, 7.92], [2.905, 10.551, 5.449], [9.13, 5.088, 8.7], [1.46, 4.764, 10.114], [4.929, 7.687, 2.116], [0.757, 11.562, 3.63], [11.4, 5.84, 7.611], [7.647, 11.483, 9.028], [8.489, 1.121, 6.823], [2.47, 2.465, 11.133], [7.714, 3.738, 6.916], [10.413, 0.703, 5.152], [7.274, 1.255, 0.013], [9.209, 10.119, 6.803], [11.514, 8.816, 8.042], [4.304, 3.043, 3.283], [7.833, 11.537, 4.281], [6.377, 11.051, 6.263], [9.421, 2.947, 1.396], [6.931, 2.279, 2.464], [5.082, 3.906, 7.489], [1.661, 4.012, 3.38], [1.143, 1.191, 6.417], [3.244, 10.397, 2.932], [9.722, 0.73, 10.574], [4.814, 6.566, 8.968], [6.268, 6.973, 4.203], [2.625, 5.312, 7.759], [7.839, 9.98, 11.576], [10.772, 11.547, 8.047], [9.534, 9.468, 9.668], [10.299, 2.619, 7.723], [2.225, 1.851, 2.008], [10.684, 7.796, 5.744], [7.743, 8.528, 5.587]], "Si": [[11.246, 2.138, 3.09], [3.149, 0.181, 10.114], [5.504, 5.133, 2.291], [2.571, 1.411, 4.369], [4.002, 4.227, 9.892], [5.561, 9.595, 4.17], [0.324, 10.265, 5.923], [6.631, 4.822, 9.288], [9.134, 7.57, 7.775], [2.082, 11.406, 0.639], [4.467, 6.15, 6.244], [6.713, 11.371, 1.922], [8.916, 7.158, 3.719], [6.19, 1.617, 7.698], [1.618, 7.269, 9.047], [3.318, 8.22, 4.437], [0.952, 3.456, 7.785], [10.295, 10.405, 0.328], [5.815, 8.287, 10.962], [9.764, 5.237, 11.625]]}}, "structure_relaxed_by_dft": {"cubic_cell_side_angstrom": 11.645, "positions_angstrom": {"Au": [[0.954, 6.213, 4.874], [3.584, 9.432, 0.463], [11.451, 3.651, 5.447], [3.365, 8.994, 9.252], [2.189, 7.728, 2.377], [4.901, 8.657, 6.801], [0.476, 6.326, 0.699], [9.874, 8.075, 0.519], [7.931, 2.654, 9.218], [10.01, 9.934, 3.841], [7.578, 4.146, 11.494], [7.872, 4.839, 3.435], [2.874, 6.904, 11.117], [11.059, 7.517, 2.977], [7.448, 9.081, 2.613], [0.445, 9.687, 1.554]], "Mo": [[0.588, 10.671, 10.295], [7.513, 6.683, 1.239], [0.397, 3.625, 0.918], [5.006, 0.417, 3.74], [3.06, 2.264, 8.484], [4.686, 11.26, 8.23], [10.694, 6.662, 9.831], [8.044, 6.968, 10.276], [4.106, 1.487, 6.213], [5.512, 10.713, 10.739], [10.681, 3.47, 10.245], [3.512, 5.754, 3.801], [9.107, 2.566, 4.319], [6.855, 6.464, 7.046], [5.582, 4.527, 5.004], [5.432, 5.815, 11.501], [4.467, 0.593, 0.945], [11.55, 1.087, 0.567], [5.257, 1.771, 9.988], [6.996, 9.011, 8.582], [0.704, 1.539, 9.508], [1.98, 8.042, 6.736], [9.5, 5.718, 5.805], [3.083, 4.806, 1.213], [2.775, 3.91, 5.888], [10.695, 4.751, 2.899], [9.251, 0.475, 2.069], [5.001, 3.141, 0.666], [6.536, 2.121, 5.139], [1.981, 11.044, 7.923], [3.064, 10.581, 5.497], [9.244, 5.089, 8.386], [1.415, 4.58, 10.215], [4.894, 7.43, 1.7], [0.811, 11.447, 3.652], [11.619, 5.85, 7.458], [7.619, 11.446, 8.994], [8.492, 1.049, 6.824], [2.607, 2.377, 11.245], [7.839, 3.809, 6.623], [10.433, 0.607, 5.17], [7.257, 1.235, 11.628], [9.266, 10.121, 6.737], [11.584, 8.818, 8.081], [4.223, 2.991, 3.367], [7.786, 11.52, 4.23], [6.32, 11.069, 6.284], [9.405, 2.958, 1.44], [6.913, 2.198, 2.409], [5.173, 3.937, 7.531], [1.654, 4.048, 3.335], [1.14, 1.229, 6.448], [3.088, 10.503, 2.963], [9.644, 0.805, 10.402], [4.975, 6.559, 8.976], [5.989, 7.082, 4.191], [2.77, 5.234, 8.053], [7.791, 9.93, 11.542], [10.796, 11.561, 8.077], [9.554, 9.485, 9.644], [10.276, 2.567, 7.675], [2.21, 1.802, 2.055], [10.626, 7.99, 5.708], [7.64, 8.572, 5.578]], "Si": [[11.341, 2.106, 3.038], [3.112, 0.135, 10.133], [5.592, 5.039, 2.367], [2.526, 1.401, 4.41], [4.097, 4.184, 10.023], [5.501, 9.644, 4.306], [0.466, 10.282, 5.961], [6.849, 4.956, 9.155], [9.139, 7.607, 7.778], [2.025, 11.389, 0.656], [4.266, 6.241, 6.323], [6.665, 11.286, 1.858], [8.743, 7.165, 3.716], [6.159, 1.624, 7.657], [1.506, 7.175, 9.138], [3.459, 8.225, 4.457], [0.929, 3.489, 7.839], [10.222, 10.523, 0.271], [5.9, 8.222, 10.907], [9.747, 5.359, 0.29]]}}, "run_times": ["tight r²SCAN relaxation in our DFT code, 6 runs (100 atoms): 41 to 60 s each on 16 vCPUs (AMD EPYC, Intel Xeon).", "r²SCAN relaxations in our DFT code at a strain of each sign, 31 runs (100 atoms): 60 to 228 s each on 16 vCPUs (AMD EPYC, Intel Xeon)."]}